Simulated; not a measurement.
{"formula": "Pd", "space_group": "Fm-3m", "property": "relaxed structure and ground state", "method": {"name": "PBEsol", "program": "dft", "in_general": "The crystal is relaxed with density functional theory in a plane-wave PAW code, using PBEsol, a GGA functional, with spin. DFT starts from a learned potential's guess (PET-MAD or PET-OMat) where that lies near the starting structure, and from the starting structure too where the guess goes far. A few collinear magnetic orders are tried wherever a moment survives, and the relaxation keeps the starting symmetry unless such an order lowers it. All this is at 0 K, for perfectly ordered crystals, without zero-point energy, spin–orbit coupling, a Hubbard U or long-range dispersion forces."}, "structure": {"cell": {"a": 3.875}, "sites": [["Pd", "4a", 0, 0, 0]], "relaxed_in": "PBEsol", "starting_structure": "a measured one from the Crystallography Open Database", "before_relaxation": {"space_group": "Fm-3m", "cell": {"a": 3.893}, "sites": [["Pd", "4a", 0, 0, 0]]}}, "values": {"volume_Å3_per_atom": 14.55, "density_g_per_cm3": 12.15, "formation_energy_eV_per_atom": 0.0, "band_gap_eV": 0.0, "magnetic_order": "none"}, "measured": ["Measured at an unlisted temperature: a = 3.890 Å (Wyckoff, Crystal Structures, volume 1, 1963; COD 9008478). The relaxed volume is 1.1% smaller.", "The calculation began from the structure of COD 9009820 (Ellner, Journal of the Less Common Metals, 1981, doi:10.1016/0022-5088(81)90140-5)."], "notes_on_the_results": {"notes": ["Relaxed Pd: space group Fm-3m, 1 atom in the primitive cell, 14.55 Å³ per atom, 12.15 g/cm³", "Neighbours: Pd has 12 Pd at 2.74 Å [cuboctahedron].", "Formation energy: 0.000 eV per atom, from fcc Pd (space group Fm-3m).", "Magnetism: no moments. No lower state came from starting with parallel or opposed spins.", "Band gap (PBEsol): none, so it is a metal. The density of states at the Fermi level, averaged over about 0.1 eV, is 2.43 per eV per atom."]}, "run_times": {"this_calculation": ["PBEsol single point, 6 runs: from 4 s (1 atom, 8×8×8 k-mesh, spin-polarised) to 7 s (2 atoms, 2,048 k-points, spin-polarised, light settings) on 4 vCPUs (AMD EPYC), summing to 31 s.", "PBEsol relaxation, 2 runs (1 atom, 5 steps): 5 s (18×18×18 k-mesh) and 8 s (24×24×24 k-mesh) on 4 vCPUs (AMD EPYC).", "PBEsol single point with band energies (1 atom, 14×14×14 k-mesh, bands at 413 k-points): 4 s on 4 vCPUs (AMD EPYC).", "Together these used 3.2 vCPU-minutes."]}}